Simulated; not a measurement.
{"formula": "ScB2", "space_group": "P6/mmm", "property": "the elastic constants, and the bulk, shear and Young's moduli", "method": {"name": "small strains, starting from the crystal as relaxed in vdW-DF3-opt2", "program": "VASP 6.6.1", "run_in": "vdW-DF3-opt2", "as_run": ["VASP strained the relaxed crystal, in vdW-DF3-opt2."], "in_general": "The cell is strained slightly along each independent direction, its atoms are relaxed, and the elastic constants are read from the stresses, in the ground state's own method and magnetic order. The moduli are Hill's means for a dense polycrystal at 0 K. They say how a perfect crystal gives at first, and nothing of when it yields or breaks. Our DFT code, VASP or ABINIT gives the forces and stresses, and our own scripts fit the constants to them. Outside our DFT code they also relax the atoms, and they correct VASP's stress for its cutoff."}, "notes": ["VASP strained the relaxed crystal, in vdW-DF3-opt2."], "values": {"bulk_modulus_in_GPa": 197, "shear_modulus_in_GPa": 200, "Young's_modulus_in_GPa": 448}, "structure": {"cell": {"a": 3.131, "c": 3.502}, "sites": [["Sc", "1a", 0, 0, 0], ["B", "2d", "1/3", "2/3", 0.5]], "relaxed_in": "vdW-DF3-opt2", "starting_structure": "a measured one from the Crystallography Open Database"}, "notes_on_the_results": {"notes": ["Elastic constants in GPa (atoms relaxed under strains of about 2%, x along a and y in the plane of a and b): C₁₁ = 505, C₁₂ = 51.0, C₁₃ = 72.9, C₃₃ = 382, C₄₄ = 190.", "A polycrystal, by Hill's mean: bulk modulus 197 GPa, shear modulus 200 GPa, Young's modulus 448 GPa, Poisson's ratio 0.12."]}, "run_times": {"this_calculation": ["The learned potential PET-OMat, finite-difference Hessian to precondition DFT's relaxation, 4 runs (3 atoms): 1 to 10 s each on 4 vCPUs (AMD EPYC), summing to 22 s.", "VASP, vdW-DF3-opt2 relaxation in a fixed cell for the elastic constants, 4 runs (3 atoms, 11,109 k-points): from 77 s (1 step) to 5.9 min (2 steps) on 16 vCPUs, summing to 14 min.", "Together these used 3.8 vCPU-hours."]}}